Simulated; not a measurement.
{"formula": "RhP3", "space_group": "Im-3", "property": "Raman spectrum", "method": {"name": "harmonic modes at Γ, from force constants by perturbation theory in r²SCAN", "program": "The DFT code, with our own scripts for the modes and their symmetries", "known_error": "In our tests on 8 metals, half of 23 measured Raman lines were met within 2.1%, but three were 13 to 15% off."}, "notes": ["Only a few kinds of bond are examined in naming a mode's motion, so it may also stretch others.", "The lines' areas aren't calculated.", "The k-points can move a metal's low modes far: in our tests a denser mesh raised one by half in one metal, and made a large imaginary one real in another."], "caution": "Some of these results are doubtful; see the notes after them.", "structure": {"cell": {"a": 8.026}, "sites": [["Rh", "8c", 0.25, 0.25, 0.25], ["P", "24g", 0, 0.1396, 0.355]], "relaxed_in": "r²SCAN", "starting_structure": "a calculated one from the Materials Project"}, "values": {"lines_allowed_by_symmetry": 8, "strongest_line_cm-1": null, "strongest_line_percent_of_area": null, "strongest_line_efficiency_1e-9_per_cm_per_sr": null, "total_efficiency_1e-9_per_cm_per_sr": null, "lines": [{"frequency_cm-1": 225, "symmetry": "Tg", "kinetic_energy_and_motion": "P 100%"}, {"frequency_cm-1": 313, "symmetry": "Tg", "kinetic_energy_and_motion": "P 100%"}, {"frequency_cm-1": 367, "symmetry": "Eg", "kinetic_energy_and_motion": "P 100%; stretches P–P"}, {"frequency_cm-1": 369, "symmetry": "Tg", "kinetic_energy_and_motion": "P 100%; stretches Rh–P"}, {"frequency_cm-1": 383, "symmetry": "Ag", "kinetic_energy_and_motion": "P 100%; stretches P–P"}, {"frequency_cm-1": 426, "symmetry": "Tg", "kinetic_energy_and_motion": "P 100%; stretches Rh–P"}, {"frequency_cm-1": 450, "symmetry": "Ag", "kinetic_energy_and_motion": "P 100%; stretches P–P"}, {"frequency_cm-1": 467, "symmetry": "Eg", "kinetic_energy_and_motion": "P 100%; stretches P–P"}], "optical_modes_by_where_symmetry_allows_them": {"Raman": "2Ag + 2Eg + 4Tg", "infrared": "7Tu", "neither Raman nor infrared": "2Au + 2Eu"}}, "ground_state": {"method": "r²SCAN", "program": "dft", "energy_above_hull_meV_per_atom": 0, "magnetic_order": "none"}, "notes_on_the_results": {"notes": ["In r²SCAN the crystal has no gap, so any laser would be in resonance.", "A separate calculation of its harmonic spectrum, by frozen waves, found no imaginary mode at its own wavevectors.", "The remaining notes are on the crystal's structure and ground state.", "The ground state's bands, in r²SCAN, touch or overlap only slightly, and that functional can close a real gap."]}, "run_times": {"this_property": ["r²SCAN DFPT Γ-point phonons with their ground state (16 atoms, 7×7×7 k-mesh): 9.3 min on 16 vCPUs (AMD EPYC)."]}}